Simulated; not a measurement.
{"formula": "CaSc3Zr2N6", "space_group": "C2/m", "property": "plasma frequency and Fermi velocity", "method": {"name": "r²SCAN", "program": "The DFT code and BoltzTraP2 26.3.1", "known_error": "In our tests on 28 metals, its plasma frequencies missed the measured ones by 13% in the median and were mostly too high, most of all in the magnets Fe and FeSn, at 1.7 and 2.6 times the measured."}, "notes": ["BoltzTraP2 interpolated the bands from 384 irreducible k-points. The sums over the Fermi surface are at 300 K, without spin–orbit coupling. The plasma frequency is Drude's, unscreened. All electrons are taken to have one mean free path λ, which isn't calculated. Correlations that make electrons heavier are left out."], "structure": {"cell": {"a": 14.072, "b": 3.238, "c": 6.508, "beta": 102.97}, "sites": [["Ca", "2a", 0, 0, 0], ["Sc", "2c", 0, 0, 0.5], ["Sc", "4i", 0.3344, 0, 0.1662], ["Zr", "4i", 0.3359, 0, 0.6682], ["N", "4i", 0.1678, 0, 0.5824], ["N", "4i", 0.1732, 0, 0.0918], ["N", "4i", 0.4957, 0, 0.7298]], "relaxed_in": "r²SCAN", "starting_structure": "a calculated one from the Alexandria database"}, "values": {"plasma_frequency_eV": 3.88, "rms_fermi_velocity_1e5_m_per_s": 7.03, "resistivity_times_mean_free_path_1e-16_ohm_m2": 24.0, "lowest_plasma_frequency_eV": 3.04, "highest_plasma_frequency_eV": 4.32, "resistivity_times_mean_free_path_along_best_axis_1e-16_ohm_m2": 19.9, "resistivity_times_mean_free_path_along_worst_axis_1e-16_ohm_m2": 35.7}, "ground_state": {"method": "r²SCAN", "program": "dft", "energy_above_hull_meV_per_atom": 52, "magnetic_order": "none"}, "notes_on_the_results": {"notes": ["The plasma frequency is 4.32 eV along b, 4.15 at 6° from the normal to the ab plane and 3.04 at 6° from a, with a root mean square of 3.88. On their own k-mesh, these sums have 0.14 states per eV and atom at the Fermi level.", "The resistivity times λ is 19.9 × 10⁻¹⁶ Ω m² along b, 21.3 at 5° from the normal to the ab plane and 35.7 at 5° from a, with a harmonic mean of 24.0."]}, "run_times": {"this_property": ["r²SCAN single point with band energies, 3 runs (12 atoms, 288 k-points): from 10 s (bands at 168 k-points) to 15 s (bands at 320 k-points) on 16 vCPUs (AMD EPYC), summing to 36 s.", "BoltzTraP2, band interpolation and Boltzmann transport, 2 runs (12 atoms, 2 bands): 7 s (384 irreducible k-points) and 8 s (168 irreducible k-points) on 4 vCPUs (AMD EPYC).", "Together these used 11 vCPU-minutes."]}}